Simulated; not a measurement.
{"formula": "LaY3N4", "space_group": "P2/c", "property": "refractive index and optical absorption", "method": {"name": "r²SCAN by independent particles, moved to HSE06's gap, without excitons, local fields, phonons or spin–orbit coupling", "program": "dft", "known_error": "In our tests on 54 crystals with direct gaps over 1.2 eV, it missed the refractive index measured below the gap by 3% on average, while Abbe numbers were about a quarter too high, and absorption near the edge was often only half the measured."}, "notes": ["r²SCAN misplaces the f levels of La, so the transitions from or to them are unreliable.", "The onsets share the error of HSE06's gap. In our tests on 150 semiconductors to which it gave 1 to 4 eV, HSE06 missed the measured gap by 0.3 eV on average, and was up to about 1 eV too narrow in ionic ones."], "values": {"refractive_index_at_long_wavelengths": 2.98, "electronic_permittivity": 8.87, "refractive_index_at_589_nm": 2.84, "refractive_index_at_589_nm_by_polarisation": {"at 40° from a": 2.82, "along b": 2.82, "at 20° from c": 2.88}, "birefringence_at_long_wavelengths": 0.035, "birefringence_at_589_nm": 0.061, "abbe_number": null, "onset_of_direct_absorption_at_1_per_μm_eV": 1.14, "onset_above_band_gap_eV": 0.06, "onset_of_direct_absorption_at_10_per_μm_eV": 1.4, "direct_absorption_at_589_nm_per_μm": 16, "efficiency_of_an_ideal_solar_cell_0.5_μm_thick_by_direct_absorption_percent": 31.2}, "structure": {"cell": {"a": 6.129, "b": 7.083, "c": 6.119, "beta": 109.52}, "sites": [["La", "2e", 0, 0.1265, 0.25], ["Y", "2e", 0, 0.6212, 0.25], ["Y", "2f", 0.5, 0.3769, 0.25], ["Y", "2f", 0.5, 0.8692, 0.25], ["N", "4g", 0.2522, 0.3808, 0.5077], ["N", "4g", 0.2628, 0.1343, 0.9966]], "relaxed_in": "r²SCAN", "starting_structure": "a calculated one from the Alexandria database"}, "ground_state": {"method": "r²SCAN", "program": "dft", "energy_above_hull_meV_per_atom": 44, "magnetic_order": "none"}, "notes_on_the_results": {"notes": ["Every transition is moved up by 0.47 eV, which makes the least direct gap 1.09 eV, as in HSE06. That is also its band gap.", "The transition across r²SCAN's least direct gap, at Γ, is forbidden or nearly so: its Kane energy 2|p|²/m is under 0.01 eV. The first transition at that point whose mean Kane energy is 1 eV or more lies 0.05 eV higher.", "Some polarisation reaches 1 per μm at 1.12 eV, and at 1.27 eV all of them do, a spread of 0.14 eV. The first polarisation lies along b and the last at 35° from a, 90° apart.", "Up to 8 eV, the mean ε₂, smoothed, has a peak of 5.1 at 1.6 eV.", "Light of 589 nm lies above the direct gap, so the index there is the real part of a complex one, which we haven't tested and which can change fast with the wavelength. The mean index doesn't rise from 656 nm to 486, where it is 2.93 and 2.75, so it has no Abbe number.", "Sunlight (AM1.5G) offers 44.4 mA/cm² above the band gap of 1.09 eV, of which a film 500 nm thick on a mirror, with no reflection at its front, absorbs 42.7. With only the radiative loss of a perfect absorber with that gap, a film's efficiency would be 31.2%.", "The remaining notes are on the crystal's structure and ground state.", "At its size, the gap in r²SCAN is typically 20 to 40% too narrow, by our tests, and can be under half the real one."]}, "run_times": {"this_property": ["HSE06 single point with band energies (16 atoms, 72 k-points, bands at 5 k-points): 41 s on 16 vCPUs (AMD EPYC).", "r²SCAN single point with independent-particle optics, 2 runs (16 atoms, 128 k-points): 35 s (1 k-point for the optics, 76 empty bands) and 28 min (106 empty bands) on 4 vCPUs (AMD EPYC).", "Together these used 2.1 vCPU-hours."]}}